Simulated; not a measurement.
{"formula": "NiTa2O6", "space_group": "P4_2/mnm", "property": "thermal expansion", "method": {"name": "the quasi-harmonic approximation to first order (Grüneisen's relation), by finite displacements in r²SCAN+U", "program": "The DFT code for the forces and stresses, with our own scripts for the phonons and their sums", "known_error": "In our test of r²SCAN on 31 insulators without moments, mostly simple and all bonded in three dimensions, the mean coefficient near 300 K was typically 9% from the measured one, and nine in ten were within 20%, while the seven whose axes were compared, all uniaxial, were typically 1 × 10⁻⁶/K off along an axis and 4 at worst, which a crystal that expands more may exceed."}, "notes": ["The phonons are frozen waves at 2 special wavevectors, in supercells of up to 72 atoms, with the crystal pulled and pushed by up to 0.8%.", "The modes and the stiffness are kept as at 0 K, so above 300 K a real crystal's coefficient usually rises further than these do.", "The full quasi-harmonic approximation, which lets the crystal soften as it swells, tends to overshoot in insulators. Here the full approximation takes each frequency as a straight line in the strain. In our test on seven cubic crystals, a fifth to a third of its rise over the first-order value came from that simplification.", "The listed modes are at the volume of 0 K, and their Grüneisen parameters are for pressure from all sides. A single mode's is less sure than a group's, above all at a low frequency.", "Left out are defects, melting and other changes of phase, and any anharmonicity beyond the modes' shift with strain.", "The spins are held in their order of 0 K at every temperature, so the change of volume as that order is lost, as in Invar, is left out too, as is their heat capacity.", "Heat's excitation of an ion's low-lying d or f levels isn't calculated, so where such levels are unequally filled the axes can be far off.", "A mean coefficient is over the directions, and at one temperature unless a range is named. The bulk moduli are Reuss's bound. Those at 0 and 300 K are the static lattice's at those temperatures' volumes, so they have only the softening that comes from swelling. The modes are grouped by frequency, and their Grüneisen parameters are weighted by heat capacity. Those, the thermal pressures and any compliances are at the volume of 0 K with zero-point motion, and the mean coefficient is the thermal pressure over three times the modulus there.", "Wavevectors q are in the reciprocal axes of the conventional cell.", "The values leave out spin–orbit coupling.", "The remaining notes are on the crystal's structure and ground state.", "In our tests on oxides of divalent Mn or Ni, the gap in r²SCAN with a U was mostly too narrow, by up to 1.8 eV.", "r²SCAN+U can choose the wrong magnetic order, or give one to a crystal that really has none."], "structure": {"cell": {"a": 4.73, "c": 9.114}, "sites": [["Ni", "2a", 0, 0, 0], ["Ta", "4e", 0, 0, 0.3314], ["O", "4f", 0.31, 0.31, 0], ["O", "8j", 0.2971, 0.2971, 0.3255]], "relaxed_in": "r²SCAN+U (U = 2.4 eV on Ni)", "starting_structure": "a measured one from the Crystallography Open Database"}, "values": {"mean_linear_expansion_at_300_K_1e-6_per_K": 6.4, "expansion_by_axis_at_300_K_1e-6_per_K": {"a": 5.2, "b": 5.2, "c": 8.8}, "thermal_pressure_by_axis_at_300_K_MPa_per_K": {"a": 3.6, "b": 3.6, "c": 5.1}, "compliances_at_0_K_per_TPa": {"S11 + S12": 3.05, "S13": -1.14, "S33": 3.35}, "mean_linear_expansion_by_temperature_1e-6_per_K": {"100 K": 3.2, "200 K": 5.2, "300 K": 6.4, "400 K": 7.0, "500 K": 7.4, "700 K": 7.8, "1000 K": 8.0, "1300 K": 8.1}, "mean_linear_expansion_from_300_to_1000_K_1e-6_per_K": 7.6, "fully_quasi_harmonic_expansion_at_300_K_1e-6_per_K": 6.7, "mean_gruneisen_parameter_at_300_K": 1.42, "mean_frequency_by_third_of_the_modes_cm-1": {"lowest": 150, "middle": 333, "highest": 611}, "gruneisen_parameter_by_third_of_the_modes": {"lowest": 1.8, "middle": 0.9, "highest": 1.4}, "part_of_mean_expansion_by_third_of_the_modes_1e-6_per_K": {"lowest": 3.4, "middle": 1.5, "highest": 1.5}, "thermal_pressure_at_300_K_MPa_per_K": 3.9, "zero_point_swelling_percent_of_volume": 0.58, "volume_at_300_K_Å3_per_atom": 11.44, "density_at_300_K_g_per_cm3": 8.33, "static_bulk_modulus_GPa": 209, "bulk_modulus_at_0_K_GPa": 204, "bulk_modulus_at_300_K_GPa": 201, "heat_capacity_at_constant_pressure_at_300_K_J_per_K_mol_atoms": 19.1, "specific_heat_at_300_K_J_per_g_K": 0.333, "calculated_wavevectors": [{"at": "q = (1/4, 0, 0)", "percent_of_zone": 50.0, "modes_as_cm-1_and_gruneisen_parameter": [[33, 9.5], [43, 4.8], [57, 2.0], [80, 1.4], [94, 1.4], [121, 0.1], [127, 0.8], [136, 0.4], [156, 0.4], [159, -0.7], [159, 0.3], [176, 2.31], [180, 2.28], [220, -1.03], [228, 2.47], [232, 0.63], [235, 1.01], [239, 1.07], [239, 0.69], [252, 0.63], [252, 1.76], [255, 1.25], [265, 1.89], [274, 0.46], [296, 1.83], [299, -0.09], [313, 0.07], [317, 0.62], [368, 0.05], [376, 0.36], [400, 2.0], [409, 1.02], [414, 1.53], [418, 1.73], [422, 1.27], [429, 1.72], [449, 1.38], [450, 1.4], [467, 1.77], [484, 1.77], [532, 1.42], [537, 1.51], [551, 1.33], [562, 1.62], [576, 1.39], [591, 1.75], [618, 1.84], [634, 1.96], [672, 1.22], [674, 1.17], [742, 0.84], [805, 1.08], [843, 1.0], [866, 1.04]]}, {"at": "q = (1/2, 1/4, 0)", "percent_of_zone": 50.0, "modes_as_cm-1_and_gruneisen_parameter": [[34, 9.3], [34, 9.3], [96, 0.2], [96, 0.2], [102, 0.6], [102, 0.6], [130, 0.2], [130, 0.2], [141, 0.1], [141, 0.1], [174, 2.66], [174, 2.66], [197, 2.13], [197, 2.13], [245, 1.09], [245, 1.09], [247, 1.12], [247, 1.12], [255, 0.34], [255, 0.34], [271, 0.46], [271, 0.46], [281, 0.06], [281, 0.06], [300, 0.59], [300, 0.59], [318, 0.44], [318, 0.44], [363, 1.57], [363, 1.57], [366, 0.72], [366, 0.72], [414, 2.11], [414, 2.11], [420, 1.75], [420, 1.75], [449, 1.4], [449, 1.4], [472, 1.67], [472, 1.67], [515, 1.53], [515, 1.53], [551, 1.39], [551, 1.39], [580, 1.44], [580, 1.44], [587, 1.7], [587, 1.7], [671, 1.31], [671, 1.31], [810, 1.01], [810, 1.01], [833, 1.1], [833, 1.1]]}]}, "measured": ["Measured: volume 11.33 Å³/atom (diffraction)."], "ground_state": {"method": "r²SCAN+U", "program": "dft", "energy_above_hull_meV_per_atom": 0, "magnetic_order": "antiferromagnetic"}, "notes_on_the_results": {"notes": ["As a check, a set that samples the zone more coarsely (one special wavevector, in a supercell of 36 atoms) gives a mean coefficient of 5.8 × 10⁻⁶/K and a mean Grüneisen parameter of 1.29, both at 300 K. Along an axis the two sets' coefficients differ by up to 0.8 × 10⁻⁶/K. Both sets were chosen by the learned potential PET-OMat, which gives 5.6 × 10⁻⁶/K for the mean coefficient at 300 K, on a structure that the potential relaxed and DFT didn't.", "In the coarser set of wavevectors, the Grüneisen parameters of the groups of modes differ by up to 0.26, and their mean frequencies by up to 2%.", "Modes with a negative Grüneisen parameter cancel 1% of what the rest adds to the mean coefficient. In the coarser set that share is 1%.", "In DFT the crystal has no imaginary mode at the wavevectors that were calculated for these numbers, near the volume that zero-point motion gives it. It is stable throughout the zone in the learned potential PET-OMat, on a structure that the potential relaxed and DFT didn't.", "A separate calculation of its harmonic spectrum, by frozen waves, found no imaginary mode at its own wavevectors."]}, "run_times": {"this_property": ["The learned potential PET-OMat, relaxation, and quasi-harmonic phonons in supercells (18-atom unit cell): 2.8 min on 4 vCPUs (AMD EPYC).", "r²SCAN+U single point, 224 runs (spin-polarised): from 22 s (36 atoms, 60 k-points) to 3.7 min (72 atoms, 3×3×3 k-mesh) on 16 vCPUs, summing to 5.1 h.", "Together these used 81 vCPU-hours."]}}